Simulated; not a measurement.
{"formula": "Ba2SrAl2Sb4", "space_group": "C2/m", "property": "refractive index and optical absorption", "method": {"name": "r²SCAN with spin–orbit coupling, by independent particles, with the shift that would give HSE06's gap without the coupling, and without excitons, local fields or phonons", "program": "dft"}, "notes": ["Optical spectrum by independent particles, in the DFT code with r²SCAN and spin–orbit coupling, on the structure that r²SCAN+rVV10 relaxed, without excitons, local fields or phonons. Each transition is smeared by 0.1 eV, which limits how well an onset is placed."], "caution": "Some of these results are doubtful; see the notes after them.", "values": {"refractive_index_at_589_nm": null, "onset_of_direct_absorption_at_1_per_μm_eV": null}, "structure": {"cell": {"a": 17.129, "b": 4.473, "c": 8.34, "beta": 109.81}, "sites": [["Ba", "4i", 0.1258, 0, 0.5483], ["Sr", "2a", 0, 0, 0], ["Al", "4i", 0.3299, 0, 0.024], ["Sb", "4i", 0.2117, 0, 0.1875], ["Sb", "4i", 0.4753, 0, 0.2663]], "relaxed_in": "r²SCAN+rVV10", "starting_structure": "a calculated one from the Alexandria database"}, "ground_state": {"method": "r²SCAN+rVV10", "program": "dft", "energy_above_hull_meV_per_atom": 15, "magnetic_order": "none"}, "notes_on_the_results": {"notes": ["Since the unshifted direct gap with the coupling is so narrow, none of the figures in these notes is given as a value.", "Every transition is moved up by 0.17 eV, which without the coupling would make the least direct gap 0.31 eV, as in HSE06. The coupling narrows r²SCAN's least direct gap by 0.04 eV, to 0.10 eV, which the shift makes 0.27 eV. It narrows r²SCAN's band gap by 0.01 eV, and the same change turns the 0.24 eV in HSE06 into 0.23 eV.", "Averaged over polarisations, absorption reaches 1 per μm (10⁴ cm⁻¹) at 0.40 eV, which is 0.17 eV above the band gap of 0.23 eV, and 10 per μm at 1.65 eV. At 589 nm (2.10 eV) it is 20 per μm.", "Some polarisation reaches 1 per μm at 0.27 eV, and at 1.29 eV all of them do, a spread of 1.02 eV. The first polarisation lies nearly perpendicular to the ab plane and the last at 16° from a, 65° apart. In between, the strongest absorption falls back to 1.4 per μm, at 0.39 eV.", "Up to 7 eV, the mean ε₂, smoothed by 0.1 eV, has peaks of 2.0 at 0.5 eV and 15 at 3.7 eV.", "With the ions held, the mean permittivity is 12.99 in the static limit, for a long-wave index of 3.60 and a birefringence of 0.588. At 589 nm the mean refractive index is 3.81 (3.58 nearly perpendicular to the ab plane, 3.80 along b and 4.08 at 8° from a), with a birefringence of 0.496. That photon's energy lies above the direct gap, so the index there is the real part of a complex one, and can change fast with the wavelength. The mean index rises by 0.0063 from 656 to 486 nm, for an Abbe number of 446.2, which doesn't count, since the crystal absorbs at or near those wavelengths.", "Sunlight (AM1.5G) offers 69.0 mA/cm² above the band gap of 0.23 eV, of which a film 500 nm thick on a mirror, with no reflection at its front, absorbs 62.2. With only the radiative loss of a perfect absorber with that gap, the film's efficiency would be 2.1%.", "Without the coupling, by the same functional and shift, absorption would reach 1 per μm at 0.44 eV, which is 0.20 eV above its band gap of 0.24 eV; the spread between polarisations would be 1.06 eV; at 589 nm the absorption would be 20 per μm and the index 3.82; the film's efficiency would be 2.2%.", "The shift exceeds the unshifted direct gap with the coupling, so the strength of the absorption near the edge is uncertain. With the coupling the unshifted direct gap is under 0.15 eV. In this sum one k-point at so narrow a gap stands for its whole cell of the mesh, or is missed, so the absorption near the edge and the permittivity can be out several times over.", "The remaining notes are on the crystal's structure and ground state.", "In r²SCAN+rVV10, a gap as narrow as this crystal's is often half the real one, or less."], "on_the_method": {"known_error": "Our tests don't cover a spectrum that fails its checks."}}, "run_times": {"this_property": ["r²SCAN single point, 2 runs (9 atoms): 8 s (36 k-points) and 17 s (144 k-points) on 4 vCPUs (AMD EPYC).", "r²SCAN single point (9 atoms, 360 k-points): 12 s on 16 vCPUs (AMD EPYC).", "r²SCAN single point with band energies (9 atoms, 80 k-points, bands at 143 k-points): 13 s on 16 vCPUs (AMD EPYC).", "r²SCAN single point with band energies, 2 runs (9 atoms, 80 k-points): 12 s (bands at 15 k-points) and 13 s (bands at 14 k-points) on 4 vCPUs (AMD EPYC).", "HSE06 single point with band energies, 2 runs (9 atoms, 72 k-points): 28 s (bands at 5 k-points) and 29 s (bands at 4 k-points) on 16 vCPUs (AMD EPYC).", "r²SCAN+SOC single point with band energies (9 atoms, 60 k-points, with a search for the band edges over many further k-points): 12 s on 16 vCPUs (AMD EPYC).", "r²SCAN+SOC ground state and band symmetries (9 atoms, 144 k-points): 62 s on 16 vCPUs (AMD EPYC).", "r²SCAN+SOC single point with independent-particle optics (9 atoms, 144 k-points, 1,152-point k-mesh for the optics, 230 bands): 4.9 min on 16 vCPUs (AMD EPYC).", "r²SCAN single point with independent-particle optics (9 atoms, 144 k-points, 1,152-point k-mesh for the optics, 115 bands): 47 s on 16 vCPUs (AMD EPYC).", "r²SCAN single point with independent-particle optics (9 atoms, 135 k-points, 115 bands, k·p interpolation between the k-points): 81 s on 4 vCPUs (AMD EPYC).", "Together these used 2.4 vCPU-hours."]}}